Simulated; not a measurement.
{"formula": "C10H12Cl2N2Si", "space_group": "C2/c", "property": "effective masses", "method": {"name": "r²SCAN+rVV10 without spin–orbit coupling or phonons, as the bare bands' conductivity masses, averaged over each edge's carriers at 300 K", "program": "The DFT code and BoltzTraP2 26.3.1"}, "notes": ["A carrier's mass is the harmonic mean over directions.", "The distance to the next band is the least at one k-point, among the states within 0.1 eV of the edge.", "A density-of-states mass gives the effective density of states at 300 K, and can lie under the conductivity mass where a band isn't parabolic.", "Values are capped at 50 mₑ. A heavier mass is only rough, and the interpolation's noise can make it far too light.", "Coordinates of k are in the reciprocal axes of the conventional cell.", "The remaining notes are on the crystal's structure and ground state.", "In a crystal of molecules, the gap in r²SCAN+rVV10 was typically 35 to 45% narrower than by G₀W₀ in our tests."], "caution": "Some of these results are doubtful; see the notes after them.", "values": {"electron_mass_mₑ": 12, "electron_masses_by_direction_mₑ": {"at 4° from [101]": 4.9, "along b": 37, "at 9° from [10−1]": 46}, "electron_density_of_states_mass_mₑ": 16, "effective_density_of_conduction_states_at_300_K_per_cm3": 1.6e+21, "conduction_bottom_at": "Γ", "distance_to_the_next_conduction_band_eV": 0.0, "hole_mass_mₑ": 22, "hole_masses_by_direction_mₑ": {"along [101]": 8.7, "at 6° from [10−1]": "over 50", "along b": "over 50"}, "hole_density_of_states_mass_mₑ": 19, "effective_density_of_valence_states_at_300_K_per_cm3": 2e+21, "valence_top_at": "Γ", "distance_to_the_next_valence_band_eV": 0.0}, "structure": {"cell": {"a": 15.176, "b": 6.177, "c": 14.124, "beta": 119.93}, "sites": [["N", "8f", 0.1809, 0.1218, 0.0725], ["H", "8f", 0.0428, 0.1322, 0.7106], ["H", "8f", 0.0655, 0.3388, 0.574], ["H", "8f", 0.1085, 0.2527, 0.2538], ["H", "8f", 0.1583, 0.1667, 0.4895], ["H", "8f", 0.1981, 0.4002, 0.1599], ["H", "8f", 0.2111, 0.072, 0.9183], ["Si", "4c", 0.25, 0.25, 0], ["C", "8f", 0.0812, 0.0577, 0.6718], ["C", "8f", 0.095, 0.176, 0.5967], ["C", "8f", 0.1178, 0.1533, 0.1961], ["C", "8f", 0.1456, 0.0813, 0.5487], ["C", "8f", 0.1674, 0.2374, 0.1446], ["Cl", "8f", 0.108, 0.4513, 0.8912]], "relaxed_in": "r²SCAN+rVV10", "starting_structure": "a measured one from the Crystallography Open Database"}, "ground_state": {"method": "r²SCAN+rVV10", "program": "dft", "energy_above_hull_meV_per_atom": 236, "magnetic_order": "none"}, "notes_on_the_results": {"notes": ["Holes, whose edge lies at Γ: 8.70 mₑ along [101], 97 at 6° from [10−1] and 120 along b, with a harmonic mean of 22.4. Their density-of-states mass, with all bands and valleys, is 18.8 mₑ. At the edge's own wavevector, the next band lies 0.10 eV lower. Among the states within 0.1 eV of the edge, that vertical distance falls to zero.", "HSE06 puts the valence top at zone-boundary point k = (1, 0, 0), so the holes' masses may differ from these."], "on_the_method": {"known_error": "We have no test on crystals of molecules or on bands as narrow as its electrons' and holes', whose masses depend strongly on the functional, and whose real carriers often hop as small polarons."}}, "run_times": {"this_property": ["r²SCAN+rVV10 single point with band energies, 6 runs (54 atoms, 24 k-points): from 8 s (bands at 36 k-points) to 1.7 min (bands at 320 k-points) on 16 vCPUs, summing to 3.5 min.", "BoltzTraP2, band interpolation and Boltzmann transport (54 atoms, 10 bands, 455 irreducible k-points): 6 s on 4 vCPUs (AMD EPYC).", "Together these used 56 vCPU-minutes."]}}